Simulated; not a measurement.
{"formula": "Ga4SbAs3", "space_group": "P-43m", "property": "Seebeck coefficient against doping and temperature", "of": {"carriers": "electrons"}, "method": {"name": "Boltzmann equation at a constant relaxation time, on HSE06's bands with spin–orbit coupling, as our own script fitted them to its levels and r²SCAN's", "program": "The DFT code and BoltzTraP2 26.3.1", "known_error": "In our tests on 16 doped crystals with gaps under 1 eV in r²SCAN, it missed 66 measured coefficients by 20 μV/K in the median, and nine in ten by under 70."}, "notes": ["BoltzTraP2 interpolated the bands from 77 k-points that symmetry leaves distinct, and misses further points near the edges by about 1 meV.", "Each mass is that of one parabolic band with as many electrons and the same conductivity or Seebeck coefficient. Those are of the electrons alone, and count the undoped crystal's own among them.", "While one sign of carrier conducts, the coefficient depends on how the relaxation time changes with energy, and not on its length. The second set of values has scattering in proportion to the density of states, which in doped crystals missed measurements by more, nearly always falling short, and sometimes had the wrong sign.", "Doping only moves the Fermi level in the static crystal's bands, which is crude at 10²¹ per cm³. Phonon drag and polarons are left out, and whether the crystal can be so doped or so heated isn't calculated.", "The remaining notes are on the crystal's structure and ground state.", "The ground state's two gaps alone don't show whether spin–orbit coupling has inverted the bands.", "With spin–orbit coupling a gap in r²SCAN+rVV10 is usually too narrow, unless the bands are inverted, so it needn't be nearer the real one than the gap without."], "caution": "Some of these results are doubtful; see the notes after them.", "structure": {"cell": {"a": 5.764}, "sites": [["Ga", "4e", 0.2584, 0.2584, 0.2584], ["Sb", "1a", 0, 0, 0], ["As", "3c", 0, 0.5, 0.5]], "relaxed_in": "r²SCAN+rVV10", "starting_structure": "an ordered model of a disordered alloy, made by putting other elements into a structure from the Materials Project or the Crystallography Open Database and relaxing it with the learned potential PET-OMat"}, "values": {"net_doping_per_cm3": [1e+18, 1e+19, 1e+20, 1e+21], "seebeck_coefficient_microvolt_per_K": {"300 K": [-155, -50, -49, null], "600 K": [-247, -106, -92, null], "900 K": [-319, -176, -134, null]}, "seebeck_coefficient_with_scattering_by_density_of_states_microvolt_per_K": {"300 K": [-101, -10, 3, null], "600 K": [-175, -32, 22, null], "900 K": [-230, -65, 21, null]}, "conductivity_over_relaxation_time_1e18_per_ohm_m_s": {"300 K": [0.37, 2.6, 14, null], "600 K": [0.32, 2.4, 14, null], "900 K": [0.27, 2.1, 13, null]}, "undoped_seebeck_coefficient_microvolt_per_K": {"600 K": -362, "900 K": -230}, "undoped_seebeck_coefficient_with_scattering_by_density_of_states_microvolt_per_K": {"600 K": -563, "900 K": -370}, "undoped_conductivity_over_relaxation_time_1e18_per_ohm_m_s": {"600 K": 0.0034, "900 K": 0.056}, "undoped_carriers_of_each_sign_per_cm3": {"600 K": 8500000000000000.0, "900 K": 1.7e+17}, "fermi_level_above_the_conduction_band_bottom_eV": {"300 K": [0.04, 0.21, 0.5, null], "600 K": [0.0, 0.18, 0.48, null], "900 K": [-0.08, 0.14, 0.44, null]}, "conductivity_mass_in_electron_masses": {"300 K": [0.075, 0.11, 0.2, null], "600 K": [0.089, 0.12, 0.2, null], "900 K": [0.11, 0.13, 0.21, null]}, "seebeck_mass_in_electron_masses": {"300 K": [0.064, 0.078, 0.36, null], "600 K": [0.071, 0.09, 0.35, null], "900 K": [0.092, 0.12, 0.37, null]}, "highest_power_factor_over_relaxation_time_1e10_W_per_m_K2_s": {"300 K": 3.5, "600 K": 13, "900 K": 30}, "doping_at_that_power_factor_per_cm3": {"300 K": 1e+20, "600 K": 1e+20, "900 K": 1e+20}, "seebeck_coefficient_at_that_power_factor_microvolt_per_K": {"300 K": -49, "600 K": -90, "900 K": -127}, "with_a_coefficient_of_at_least_100_microvolt_per_K": {"highest_power_factor_over_relaxation_time_1e10_W_per_m_K2_s": {"300 K": 0.91, "600 K": 2.8}, "doping_at_that_power_factor_per_cm3": {"300 K": 1e+18, "600 K": 1e+19}, "seebeck_coefficient_at_that_power_factor_microvolt_per_K": {"300 K": -135, "600 K": -100}}, "gap_of_these_bands_eV": 0.69}, "ground_state": {"method": "r²SCAN+rVV10", "program": "dft", "energy_above_hull_meV_per_atom": 29, "magnetic_order": "none"}, "notes_on_the_results": {"notes": ["The bands are r²SCAN's, corrected by a fit to HSE06's own levels at 34 k-points. Near the edges the fit misses a point that is left out of it by about 1 meV, on average.", "The bands have a gap of 0.69 eV, against a gap of 0.35 eV in r²SCAN with spin–orbit coupling. HSE06 was made self-consistent on a thin k-mesh, which can widen a narrow gap by about 0.05 eV.", "Within 0.3 eV of their bottom, the conduction bands have minima at Γ (one valley).", "The undoped crystal's own electrons and holes change the coefficient by 10 μV/K or more up to 10¹⁸ per cm³ at 900 K, and the second set's often at heavier doping and lower temperature too. Those values hang on the gap, and on giving electrons and holes the same relaxation time.", "The undoped values hang on the gap, and the coefficient above all on the assumption that electrons and holes have the same relaxation time. At 600 K they hold only for a perfect crystal, since a real one's defects can outnumber so few carriers. At 300 K the gap is too wide for the sums to give them.", "A null Seebeck coefficient at one doping is where the Fermi level would lie over 0.5 eV beyond the gap, which wasn't calculated.", "The highest power factor is sought among the dopings of 10¹⁷ to 10²¹ per cm³ that give the coefficient the carriers' own sign, and leave the Fermi level within 0.5 eV of the gap. At 300, 600 and 900 K it is still rising at one of those limits. At 300 and 600 K its coefficient is under 100 μV/K in size, so the carriers' own conduction of heat would leave a poor thermoelectric.", "The remaining notes are on the crystal's structure and ground state.", "In r²SCAN+rVV10, a gap as narrow as this crystal's is often half the real one, or less."]}, "run_times": {"this_property": ["r²SCAN single point, 2 runs (8 atoms): 6 s (54 k-points) and 8 s (256 k-points) on 4 vCPUs (AMD EPYC).", "r²SCAN single point with band energies, 2 runs (8 atoms, 128 k-points): 7 s (bands at 2 k-points) and 14 s (bands at 48 k-points) on 4 vCPUs (AMD EPYC).", "r²SCAN+SOC single point with band energies, 4 runs (8 atoms, 5×5×5 k-mesh): from 10 s (bands at 14 k-points) to 18 s (bands at 34 k-points) on 16 vCPUs, summing to 59 s.", "r²SCAN+SOC single point with band energies, 2 runs (8 atoms, 5×5×5 k-mesh, bands at 4 k-points): 15 to 17 s each on 4 vCPUs (AMD EPYC).", "Gaussian-process model of a hybrid's correction to the bands, 3 runs: 1 to 2 s each on 4 vCPUs, summing to 5 s.", "HSE06+SOC single point with band energies, 2 runs (8 atoms, 3×3×3 k-mesh, light settings): 1.7 min (bands at 12 k-points) and 3.4 min (bands at 18 k-points) on 16 vCPUs (AMD EPYC).", "BoltzTraP2, band interpolation and Boltzmann transport (8 atoms, 18 bands, 77 irreducible k-points): 11 s on 4 vCPUs (AMD EPYC).", "BoltzTraP2, band interpolation and search for valleys (8 atoms, 18 bands, 77 irreducible k-points): 9 s on 4 vCPUs (AMD EPYC).", "Together these used 1.7 vCPU-hours."]}}